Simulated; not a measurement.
{"formula": "Cs4SnGe3Br12", "space_group": "Im-3m", "property": "band gap", "method": {"name": "HSE06, without phonons or spin–orbit coupling, but for the values that name the coupling", "program": "dft", "known_error": "In our tests on 31 oxides and halides of Zn, Cd, Ga, In, Ge, Sn or Sb, HSE06's gap was nearly always narrower than the measured one, by 0.55 eV on average."}, "notes": ["Whether the gap is direct is left open, since the calculated cell is nearly 4 copies of a smaller one, whose bands it folds together.", "The change that spin–orbit coupling makes to the gap is from HSE06 made self-consistent with it.", "If this is a halide perovskite, its gap with the coupling is far too narrow: in our tests by 0.5 eV with germanium, and in static cubic cells by 1.1 to 2.1 with tin and 1.5 with lead."], "structure": {"cell": {"a": 11.128}, "sites": [["Cs", "8c", 0.25, 0.25, 0.25], ["Sn", "2a", 0, 0, 0], ["Ge", "6b", 0, 0.5, 0.5], ["Br", "12d", 0.25, 0, 0.5], ["Br", "12e", 0.2565, 0, 0]], "relaxed_in": "r²SCAN+rVV10", "starting_structure": "a calculated one from the Alexandria database"}, "values": {"band_gap_eV": 0.77, "gap_type": null, "least_direct_gap_eV": null, "band_gap_with_spin_orbit_eV": 0.56}, "ground_state": {"method": "r²SCAN+rVV10", "program": "dft", "energy_above_hull_meV_per_atom": 17, "band_gap_eV": 0.45, "band_gap_with_spin_orbit_eV": 0.26, "magnetic_order": "none"}, "run_times": {"this_property": ["HSE06 single point with band energies (20 atoms, 3×3×3 k-mesh, bands at 2 k-points): 36 s on 16 vCPUs (Intel Xeon).", "HSE06 single point (20 atoms, 2×2×2 k-mesh): 14 s on 16 vCPUs (Intel Xeon).", "HSE06+SOC single point (20 atoms, 2×2×2 k-mesh): 93 s on 16 vCPUs (Intel Xeon).", "Together these used 38 vCPU-minutes."]}}